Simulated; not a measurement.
{"material": "LaPd", "space_group": "Cmcm (63)", "method": "Plane-wave PAW DFT in our DFT code, on a perfect, fully ordered crystal, which may really be disordered, or stable only at another pressure or temperature. The main method, r²SCAN, relaxed it at 0 K within its space group, and searched its primitive cell for a lower electronic or magnetic state. Its Fermi surface is in r²SCAN, PBEsol, LAK (the meta-GGA of Lebeda, Aschebrock and Kümmel), HSE06 and r²SCAN with spin–orbit coupling, all from that structure and any moments, with no further search. Spin–orbit coupling is left out unless it's named. The interpolated bands were cut into sheets at a row of energies, for a thermal mean at 295 K, and Chambers's formula was summed over the electrons' semiclassical orbits on them, without magnetic breakdown. Except in any section on phonons, the scattering isn't calculated. Every state is assumed to have either the same mean free path λ or the same relaxation time, whose size then cancels from the weak-field Hall coefficient. In r²SCAN with spin–orbit coupling the sheets are the program's coarser ones, since the run with the usual ones failed. The Hall tensors for assumed scattering in r²SCAN with spin–orbit coupling, at 295 K, and any bands' parts of them, come instead from further runs, in which our own code summed the weak-field limit of Chambers's formula over the sheets' triangles, with no orbits. Those sheets were cut at the usual accuracy, though in r²SCAN with spin–orbit coupling without the program's optional refinement.", "definitions": "The Hall tensor R is that of E = (R B) × J, and is negative for electrons. Its mean is a third of its trace. The Hall density is 1/|eR|, from that mean, and counts the carriers only for a single round pocket. ρλ is the resistivity times an equal path, and its mean is that of the mean conductivity. The Hall mobility is the size of the mean R over the mean resistivity, so in an anisotropic metal it mixes directions. It's left out where the anisotropy is extreme, or puts it above the mobility for every choice of axes. The ballistic conductance is per area of the named plane. x lies along a, y in the plane of a and b, and z at right angles to both.", "tests": "Our tests, as shares of a Hall tensor's largest component (or of 0.5e-10 m³/C, if that is more), for assumed scattering: in the main method, finer meshes and sheets moved about 4,000 metals' tensors at 0 K by a median 0.3%, about one in 100 by over 10%, and the worst by 56%. Our own sum over the triangles stands in for the orbits where the usual sheets failed, where ρλ differs over tenfold between directions, or where the tensors at 0 and 295 K lie very far apart. In PBEsol, VASP with BoltzTraP2 repeated 131 cells of up to 8 atoms within a median 2.5% for equal paths and 5% for equal times, though a tenth were over about 20% off, and the worst 73%. The finer settings moved the mean transverse magnetoresistance at 100 T nm by a median 0.3% of itself and up to 20%, where it's over 0.001%. HSE06's k-mesh is twice as coarse as the others', and neither it nor the phonons' meshes were tested.", "lab_check": "Our Hall coefficients missed their lab check, which was fixed beforehand for equal paths. In 15 nonmagnetic compounds at room temperature, two of them silicides and none an aluminide, the main method's differed from the measured ones by a median 59%, with one sign wrong, and 5 of 14 elements' signs were wrong too. For equal times the compounds' differed by 57%, with no sign wrong. With the phonons' own scattering they differed by 39%, with no sign wrong, in the 14 that gave a value. Most of the measurements are of films or were read off figures, and three doubtful ones were left out. Other studies of three of our worst misses, which we looked for only afterwards, differ from those used by up to tenfold and lie nearer to ours, so these figures may overstate our errors up to twofold.", "series": ["The La–Pd system: Hall coefficients", "Crystals in Cmcm with 2 Pd and 2 X in the primitive cell: Hall coefficients", "Crystals in Cmcm with 2 La and 2 X in the primitive cell: Hall coefficients"], "doubts": ["Some of these results are doubtful; see the notes after them."], "with_the_phonons'_scattering": {"method": "The linearised Boltzmann equation was solved at 295 K, at each functional's own 0 K lattice and without spin–orbit coupling, with harmonic phonons and their couplings from density-functional perturbation theory. It leaves out thermal expansion, anharmonicity, defects and all other scattering. The mean free path is ρλ over the resistivity, averaged over three axes.", "by_method": {"r²SCAN": {"Hall_coefficient_1e-10_m3_C": {"field along a": -1.46, "field along b": 1.12, "field along c": -0.38, "mean": -0.242}, "resistivity_uohm_cm": {"along a": 23.6, "along b": 30.5, "along c": 17.3, "mean": 22.5}, "mean_free_path_nm": 5.45, "Hall_mobility_cm2_V_s": 1.1, "cell_lengths_A": [3.972, 11.115, 4.643]}, "PBEsol": {"Hall_coefficient_1e-10_m3_C": {"field along a": -1.49, "field along b": 1.38, "field along c": -0.538, "mean": -0.214}, "resistivity_uohm_cm": {"along a": 21.1, "along b": 26.4, "along c": 15.8, "mean": 20.2}, "mean_free_path_nm": 6.0, "Hall_mobility_cm2_V_s": 1.1, "cell_lengths_A": [3.919, 10.936, 4.579]}, "RPBE": {"Hall_coefficient_1e-10_m3_C": {"field along a": -0.981, "field along b": 1.04, "field along c": -0.595, "mean": -0.179}, "resistivity_uohm_cm": {"along a": 21.4, "along b": 26.6, "along c": 15.4, "mean": 20.1}, "mean_free_path_nm": 6.47, "Hall_mobility_cm2_V_s": 0.89, "cell_lengths_A": [4.026, 11.274, 4.726]}}, "the_resistivity's_lab_check": "This method missed its lab check. At room temperature the main method differed from the measured phonon-limited resistivities of 10 compounds by a factor of 1.6 on average (7 too low). Studies of one compound can differ by 70%. It differed from 16 less certain values, most of which include defects' resistance, by a factor of 1.9 on average (15 too low)."}, "Hall_coefficient_at_295_K_for_assumed_scattering_1e-10_m3_C": {"r²SCAN": {"equal_mean_free_paths": {"field along a": -2.0, "field along b": 0.332, "field along c": -0.247, "mean": -0.639}, "equal_relaxation_times": {"field along a": -1.52, "field along b": 0.579, "field along c": -0.403, "mean": -0.448}}, "PBEsol": {"equal_mean_free_paths": {"field along a": -1.46, "field along b": 0.477, "field along c": -0.016, "mean": -0.332}, "equal_relaxation_times": {"field along a": -1.26, "field along b": 0.709, "field along c": -0.405, "mean": -0.318}}, "LAK": {"equal_mean_free_paths": {"field along a": -1.75, "field along b": 0.309, "field along c": -0.053, "mean": -0.498}, "equal_relaxation_times": {"field along a": -1.48, "field along b": 0.524, "field along c": -0.391, "mean": -0.45}}, "HSE06": {"equal_mean_free_paths": {"field along a": -1.08, "field along b": 0.686, "field along c": 0.265, "mean": -0.043}, "equal_relaxation_times": {"field along a": -0.921, "field along b": 0.944, "field along c": -0.188, "mean": -0.055}}, "r²SCAN with spin–orbit coupling": {"equal_mean_free_paths": {"field along a": -1.95, "field along b": 0.279, "field along c": -0.433, "mean": -0.7}, "equal_relaxation_times": {"field along a": -1.41, "field along b": 0.505, "field along c": -0.558, "mean": -0.488}}}, "its_mean_for_equal_paths": {"sign": "It's within 0.05e-10 m³/C of zero in at least one method, so its sign is unsure.", "range_across_methods_1e-10_m3_C": 0.657, "as_percent_of_their_mean_size": 150.0}, "from_that_mean": {"r²SCAN": {"sign": "as of electrons", "Hall_density_1e22_per_cm3": 9.76, "Hall_density_per_atom": 2.5, "Hall_mobility_for_each_nm_of_path_cm2_V_s": 0.522}, "PBEsol": {"sign": "as of electrons", "Hall_density_1e22_per_cm3": 18.8, "Hall_density_per_atom": 4.82, "Hall_mobility_for_each_nm_of_path_cm2_V_s": 0.266}, "LAK": {"sign": "as of electrons", "Hall_density_1e22_per_cm3": 12.5, "Hall_density_per_atom": 3.21, "Hall_mobility_for_each_nm_of_path_cm2_V_s": 0.399}, "r²SCAN with spin–orbit coupling": {"sign": "as of electrons", "Hall_density_1e22_per_cm3": 8.91, "Hall_density_per_atom": 2.28, "Hall_mobility_for_each_nm_of_path_cm2_V_s": 0.566}}, "by_band_in_r²SCAN_for_equal_paths": {"about": "The bands near the Fermi level, upwards in energy, but for those with next to no part. Two that a screw axis sticks together on a face of the zone count as one.", "bands": [{"percent_of_the_conductivity": 96.2, "part_of_the_mean_Hall_coefficient_1e-10_m3_C": 0.116}, {"percent_of_the_conductivity": 3.8, "part_of_the_mean_Hall_coefficient_1e-10_m3_C": -0.755}]}, "magnetoresistance": {"about": "The rise of the resistivity in a field, in % and to no finer than 0.001, for equal paths. It depends only on the field times the path. A mean is over fields and currents along x, y and z. These values have no lab check.", "transverse_mean": {"r²SCAN": {"100 T nm": 1.3, "1000 T nm": 31.0}, "PBEsol": {"100 T nm": 1.3, "1000 T nm": 30.0}, "LAK": {"100 T nm": 1.2, "1000 T nm": 30.0}, "HSE06": {"100 T nm": 1.2, "1000 T nm": 28.0}, "r²SCAN with spin–orbit coupling": {"100 T nm": 1.4, "1000 T nm": 32.0}}, "longitudinal_mean": {"r²SCAN": {"100 T nm": 0.72, "1000 T nm": 18.0}, "PBEsol": {"100 T nm": 0.72, "1000 T nm": 18.0}, "LAK": {"100 T nm": 0.68, "1000 T nm": 18.0}, "HSE06": {"100 T nm": 0.67, "1000 T nm": 18.0}, "r²SCAN with spin–orbit coupling": {"100 T nm": 0.62, "1000 T nm": 16.0}}, "in_r²SCAN_at_100_T_nm": {"field along x": {"current along x": 0.69, "current along y": 3.5, "current along z": 0.6}, "field along y": {"current along x": 0.66, "current along y": 1.0, "current along z": 0.64}, "field along z": {"current along x": 0.76, "current along y": 1.8, "current along z": 0.46}}}, "Fermi_surface": {"r²SCAN": {"rho_lambda_1e-16_ohm_m2": {"along a": 13.0, "along b": 16.7, "along c": 9.27, "mean": 12.3}, "mean_speed_1e5_m_s": 5.82, "ballistic_conductance_1e15_S_m2": {"(001)": 0.724, "(100)": 0.551, "(010)": 0.504, "(110)": 0.563, "(101)": 0.674, "(011)": 0.69, "(111)": 0.658}}, "PBEsol": {"rho_lambda_1e-16_ohm_m2": {"along a": 13.3, "along b": 16.9, "along c": 9.4, "mean": 12.5}, "mean_speed_1e5_m_s": 5.58, "ballistic_conductance_1e15_S_m2": {"(001)": 0.714, "(100)": 0.539, "(010)": 0.495, "(110)": 0.551, "(101)": 0.661, "(011)": 0.68, "(111)": 0.645}}, "LAK": {"rho_lambda_1e-16_ohm_m2": {"along a": 13.0, "along b": 17.5, "along c": 9.38, "mean": 12.5}, "mean_speed_1e5_m_s": 5.76, "ballistic_conductance_1e15_S_m2": {"(001)": 0.713, "(100)": 0.543, "(010)": 0.487, "(110)": 0.556, "(101)": 0.669, "(011)": 0.678, "(111)": 0.652}}, "HSE06": {"rho_lambda_1e-16_ohm_m2": {"along a": 13.6, "along b": 17.9, "along c": 9.67, "mean": 12.9}, "mean_speed_1e5_m_s": 6.69, "ballistic_conductance_1e15_S_m2": {"(001)": 0.691, "(100)": 0.52, "(010)": 0.474, "(110)": 0.533, "(101)": 0.645, "(011)": 0.656, "(111)": 0.629}}, "r²SCAN with spin–orbit coupling": {"rho_lambda_1e-16_ohm_m2": {"along a": 13.0, "along b": 17.1, "along c": 9.35, "mean": 12.4}, "mean_speed_1e5_m_s": 5.74, "ballistic_conductance_1e15_S_m2": {"(001)": 0.716, "(100)": 0.547, "(010)": 0.495, "(110)": 0.559, "(101)": 0.669, "(011)": 0.682, "(111)": 0.653}}}, "at_0_K": {"Hall_coefficient_1e-10_m3_C": {"r²SCAN": {"equal_mean_free_paths": {"field along a": -2.04, "field along b": 0.345, "field along c": -0.117, "mean": -0.604}, "equal_relaxation_times": {"field along a": -1.6, "field along b": 0.582, "field along c": -0.323, "mean": -0.448}}}, "largest_change_of_a_component_with_finer_meshes_and_sheets_in_r²SCAN": {"equal_mean_free_paths": {"1e-10_m3_C": 0.007, "percent_of_the_largest_component": 0.4}, "equal_relaxation_times": {"1e-10_m3_C": 0.006, "percent_of_the_largest_component": 0.3}}}, "copper_calculated_likewise": {"Hall_coefficient_at_295_K_1e-10_m3_C": {"with_the_phonons'_scattering": {"r²SCAN": -0.399, "PBEsol": -0.389, "RPBE": -0.477}, "equal_mean_free_paths": {"r²SCAN": -0.357, "PBEsol": -0.358, "LAK": -0.35, "HSE06": -0.375}, "equal_relaxation_times": {"r²SCAN": -0.452, "PBEsol": -0.453, "LAK": -0.444, "HSE06": -0.472}}, "transverse_magnetoresistance_at_100_T_nm_percent": {"r²SCAN": 0.027, "PBEsol": 0.027, "LAK": 0.027, "HSE06": 0.028}}, "structure_in_r²SCAN": {"conventional_cell": {"lengths_A": [3.9721, 11.115, 4.6434], "angles_deg": [90.0, 90.0, 90.0]}, "primitive_vectors_A": [[1.986, -5.5575, 0.0], [1.986, 5.5575, 0.0], [0.0, 0.0, 4.6434]], "fractional_sites": [["La", 0.8655, 0.1345, 0.25], ["La", 0.1345, 0.8655, 0.75], ["Pd", 0.5879, 0.4121, 0.25], ["Pd", 0.4121, 0.5879, 0.75]]}, "notes_on_the_results": {"doubts": ["In HSE06 the program warned of a possible lower state, with a gap or unpaired spins, though true metals can get that warning too. None was searched for."]}, "run_times": ["r²SCAN relaxation of the crystal, with a search for lower electronic states, in our DFT code (4 atoms): 101 s on 32 vCPUs (AMD EPYC).", "r²SCAN Fermi sheets at 295 K, with their orbits in a magnetic field, in our DFT code (4 atoms): 133 s on 16 vCPUs (AMD EPYC).", "r²SCAN Fermi sheets at 0 K, with their orbits in a magnetic field, in our DFT code, 2 runs (4 atoms): 41 to 68 s each on 16 vCPUs (AMD EPYC, Intel Xeon).", "PBEsol Fermi sheets at 295 K, with their orbits in a magnetic field, in our DFT code (4 atoms): 133 s on 16 vCPUs (Intel Xeon).", "LAK Fermi sheets at 295 K, with their orbits in a magnetic field, in our DFT code (4 atoms): 120 s on 16 vCPUs (AMD EPYC).", "HSE06 Fermi sheets at 295 K, with their orbits in a magnetic field, in our DFT code (4 atoms): 393 s on 16 vCPUs (Intel Xeon).", "r²SCAN with spin–orbit coupling Fermi sheets at 295 K, with their orbits in a magnetic field, in our DFT code, in which at least one calculation stopped for want of memory: 197 s on 16 vCPUs (AMD EPYC).", "r²SCAN with spin–orbit coupling Fermi sheets at 295 K, with their orbits in a magnetic field, in our DFT code (4 atoms): 48 s on 16 vCPUs (AMD EPYC).", "r²SCAN phonons and their Hall coefficient, in our DFT code (4 atoms): 1,135 s on 32 vCPUs (AMD EPYC).", "PBEsol relaxation of the crystal, with a search for lower electronic states, in our DFT code (4 atoms): 119 s on 32 vCPUs (AMD EPYC 9755).", "PBEsol phonons and their Hall coefficient, in our DFT code (4 atoms): 1,130 s on 32 vCPUs (Intel Xeon).", "RPBE relaxation of the crystal, with a search for lower electronic states, in our DFT code (4 atoms): 140 s on 32 vCPUs (Intel Xeon).", "RPBE phonons and their Hall coefficient, in our DFT code (4 atoms): 1,024 s on 32 vCPUs (AMD EPYC).", "r²SCAN with spin–orbit coupling Fermi sheets at 295 K, for the sum over their triangles, in our DFT code (4 atoms): 85 s on 16 vCPUs (Intel Xeon)."]}